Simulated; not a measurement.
{"formula": "YMnO3", "space_group": "P6_3cm", "property": "each d shell's own U and V, and the gap and moments with them", "method": {"name": "linear response for U and V in r²SCAN, starting from the crystal as relaxed in r²SCAN+U (U = 1.7 eV on Mn)", "program": "dft", "settings": {"element": "Mn"}, "run_in": "r²SCAN+U+V", "as_run": ["The DFT code calculated U and V by linear response in r²SCAN, from small finite shifts of the levels, in the ground state's magnetic order and with no atom moved, and repeated that until they were self-consistent."], "by_quantity": ["band gap, spin moment of Mn: r²SCAN with its own U and V"], "in_general": "U, the repulsion within a d shell, and V, that with the ligands' p shells, come from their occupations' response to shifted levels, self-consistently in r²SCAN, on the ground state's structure and magnetic order. A U belongs to its functional and orbitals, here the 2+ ions'. Gaps missed measured ones by 0.4 eV on average in chlorides, bromides and chalcogenides, and 1 in oxides. MnF₂'s is over 3 eV too narrow. The DFT code calculates the states, their responses and each U and V. Our own scripts take means, gaps and orbitals' shares from its outputs, and the middle of any V that it gives only as a range.", "caveats": ["U and V are calculated, but the orbitals on which they act were chosen here partly for giving gaps nearer to some measured ones, perhaps including this crystal's."]}, "notes": ["The DFT code calculated U and V by linear response in r²SCAN, from small finite shifts of the levels, in the ground state's magnetic order and with no atom moved, and repeated that until they were self-consistent."], "structure": {"cell": {"a": 6.138, "c": 11.446}, "sites": [["Y", "2a", 0, 0, 0], ["Y", "4b", "1/3", "2/3", 0.044], ["Mn", "6c", 0.3338, 0, 0.2753], ["O", "2a", 0, 0, 0.2986], ["O", "4b", "1/3", "2/3", 0.2561], ["O", "6c", 0.3066, 0, 0.1122], ["O", "6c", 0.3596, 0, 0.4383]], "relaxed_in": "r²SCAN+U (U = 1.7 eV on Mn)", "starting_structure": "a measured one from the Crystallography Open Database"}, "values": {"mean_U_by_linear_response_in_r²SCAN_in_eV": 6.53, "mean_V_to_the_ligands_by_linear_response_in_r²SCAN_in_eV": 1.17, "band_gap_by_r²SCAN+U+V_in_eV": 2.07, "band_gap_by_r²SCAN+U_with_its_own_U_and_no_V_in_eV": 1.5, "largest_moment_of_an_atom_by_r²SCAN+U+V_in_μB": 3.4}, "notes_on_the_results": {"notes": ["U: Mn 6.53, Y1 2.82 and Y2 2.82 eV. V: Mn–O 1.31 to 1.38 eV at 1.87 Å and 1.04 eV at 2.07 Å, with 1.05 eV at lengths between; Y–O 0.84 to 0.90 eV at 2.27 Å and 0.75 eV at 2.43 Å, with 0.81 to 0.90 eV at lengths between.", "Raising the d levels of one Mn atom drives electrons out of its shell at 0.147 per eV with the potential held, and at 0.0781 once the other electrons have responded, on average over the Mn atoms. U is roughly the difference of those two rates' reciprocals.", "Occupations of the natural d orbitals, out of 1: Mn, 4.93 electrons, majority 1.00 × 4, 0.48 and minority 0.21, 0.06 × 4; Y1, 1.25 electrons, 0.17 × 2, 0.12, 0.08 × 2 of each spin; Y2, 1.23 electrons, 0.17 × 2, 0.11, 0.08 × 2 of each spin.", "Band gap: U and V give 2.07 eV, the same U alone gives 1.50 eV, and plain r²SCAN gives 0.98 eV.", "Moments within atomic spheres, with U and V, with the same U alone and with neither, in turn: Mn 3.39, 3.47 and 3.17 μB.", "Within 0.3 eV of the k-mesh's band edges, the valence band is 87% O p and 9% Mn d, and the conduction band 48% Mn d, 23% O p, 3% Y d and 27% other orbitals. Here d is counted on the 2+ ions' orbitals, and the other orbitals are all the rest, such as s bands and the other cations' empty shells. So large a U sinks the filled d levels too far: the top came out mostly O p even in oxides whose real top is a 3d shell's, such as LiCoO₂, so this can't show whether the real top is d or p.", "The valence band's top has the majority spin, by 0.14 eV, and the conduction band's bottom has the majority spin, by 0.75 eV."], "on_the_method": {"caveats": ["Its ground state is ferrimagnetic by opposed spins, unequal in size or number, on sites that are all alike in the starting structure."]}}, "run_times": {"this_calculation": ["r²SCAN+U+V self-consistent Hubbard parameters by finite-difference linear response in the cell and a supercell, with ground states and bands (240 atoms, 1 k-point, spin-polarised): 93 min on 60 vCPUs (AMD EPYC)."]}}